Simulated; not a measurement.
{"formula": "Li4MnSn2Se7", "space_group": "Cc", "property": "orbital make-up of the electronic states", "method": {"name": "r²SCAN+rVV10, with Löwdin's projections of the states", "program": "our DFT code", "known_error": "In our tests on 61 crystals, our DFT code and VASP agreed within 0.05 eV on a centre and 1 point on a share nine times in ten, but another choice of orbitals often changes a share by 10 to 60% of itself, and typically moves a centre by 0.1 eV, or by 0.3 for an early metal's d and 0.7 for a metal's p."}, "notes": ["Our DFT code projects the states on free atoms' orbitals, made orthogonal by Löwdin's method, and our own script averages over energy, so counts and shares are approximate.", "A shell's centre is the mean energy of the middle 80% of its filled states, over all its element's atoms, and its marks are the means around their 10% and 90% points. Its count includes its share of the bonds, so a formally empty shell has one too.", "Energies are from the valence-band top, and states are counted down to −12 eV, or −17 for Sn 5s, Sn 5p and Se 4p. A shell may have gaps between its marks, so its centre is a mean and needn't be a level. Weight in a distant band can pull a mark far out, and the centre too.", "The shares of the highest filled and the lowest empty state are means over any states that are degenerate with them. Those within 0.3 eV can differ, since a flatter band nearby can outweigh that state.", "The rest of the states lies in shells that aren't named, such as most elements' outer s, or in no orbital, as between the atoms. Most metals' empty p shells aren't projected on, so their neighbours' counts and shares take in part of that weight.", "These states are calculated without spin–orbit coupling, which would split Se 4p and Sn 5p.", "The remaining notes are on the crystal's structure and ground state.", "Without a U, the gap in r²SCAN+rVV10 of a compound with moments on an open d shell can be several times too narrow.", "r²SCAN+rVV10 can choose the wrong magnetic order, or give one to a crystal that really has none."], "values": {"filled_shells": {"Mn 3d": {"electrons_per_atom": 5.3, "centre_eV": -2.35, "lower_mark_eV": -3.4, "upper_mark_eV": -0.5}, "Sn 5s": {"electrons_per_atom": 1.2, "centre_eV": -7.72, "lower_mark_eV": -13.0, "upper_mark_eV": -6.0}, "Sn 5p": {"electrons_per_atom": 2.0, "centre_eV": null, "lower_mark_eV": null, "upper_mark_eV": -2.0}, "Se 4p": {"electrons_per_atom": 4.9, "centre_eV": -1.84, "lower_mark_eV": -4.0, "upper_mark_eV": -0.5}}, "shares_within_0.3_eV_of_the_valence_band_top_percent": {"Se 4p": 78, "Mn 3d": 18, "Sn 5p": 1, "the rest": 3}, "shares_within_0.3_eV_of_the_conduction_band_bottom_percent": {"Se 4p": 44, "Sn 5s": 26, "Mn 3d": 13, "Sn 5p": 4, "the rest": 12}, "shares_of_the_highest_filled_state_percent": {"Se 4p": 82, "Mn 3d": 15, "Sn 5p": 1, "the rest": 2}, "shares_of_the_lowest_empty_state_percent": {"Se 4p": 36, "Sn 5s": 21, "Mn 3d": 6, "Sn 5p": 2, "the rest": 34}}, "structure": {"cell": {"a": 18.19, "b": 7.215, "c": 10.738, "beta": 93.21}, "sites": [["Li", "4a", 0, 0.1576, 0], ["Li", "4a", 0.0726, 0.3174, 0.3634], ["Li", "4a", 0.2132, 0.3273, 0.0775], ["Li", "4a", 0.3567, 0.3279, 0.7816], ["Mn", "4a", 0.2854, 0.1496, 0.4251], ["Sn", "4a", 0.1443, 0.1543, 0.7041], ["Sn", "4a", 0.4276, 0.1701, 0.1361], ["Se", "4a", 0.0384, 0.3391, 0.8015], ["Se", "4a", 0.1043, 0.1705, 0.1627], ["Se", "4a", 0.1825, 0.3374, 0.5169], ["Se", "4a", 0.2469, 0.1794, 0.8741], ["Se", "4a", 0.3225, 0.3326, 0.2362], ["Se", "4a", 0.3934, 0.1622, 0.5852], ["Se", "4a", 0.4621, 0.3345, 0.9446]], "relaxed_in": "r²SCAN+rVV10", "starting_structure": "a calculated one from the Materials Project"}, "ground_state": {"method": "r²SCAN+rVV10", "program": "our DFT code", "energy_above_hull_meV_per_atom": 0, "magnetic_order": "antiferromagnetic"}, "notes_on_the_results": {"notes": ["Part of Sn 5p lies far down, among the s bands, which pull its lower mark down to −12.2 eV, and can pull its centre too, which comes out at −4.77 eV, so neither is given as a value."]}, "run_times": {"this_property": ["Our DFT code, r²SCAN+rVV10 single point with density of states (28 atoms, 48 k-points, 486-point k-mesh for the density of states, spin-polarised): 15 min on 16 vCPUs (AMD EPYC)."]}}